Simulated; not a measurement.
{"formula": "Ba2IrPtZn6", "space_group": "Fm-3m", "property": "Mössbauer parameters", "of": {"nucleus": "193Ir"}, "method": {"name": "r²SCAN", "program": "dft", "known_error": "In our tests its isomer shifts missed 7 measured ones by 0.12 mm/s on average, of a range of 2.5, but none was in an alloy."}, "notes": ["The parameters are for atoms at rest. They are calculated with harder PAW data than usual. Velocities are for the γ ray of 73 keV.", "The isomer shift is against Ir metal, from the density at the nucleus by a straight line that is fitted to the measured shifts of 7 sites. So few sites make the known error itself unsure, and five of them are complex ions, which we calculated in salts of our own choice.", "The values leave out spin–orbit coupling."], "values": {"sites": {"Ir": {"isomer_shift_mm_per_s": 0.48, "quadrupole_splitting_mm_per_s": 0}}}, "structure": {"cell": {"a": 9.758}, "sites": [["Ba", "8c", 0.25, 0.25, 0.25], ["Ir", "4a", 0, 0, 0], ["Pt", "4b", 0.5, 0.5, 0.5], ["Zn", "24e", 0.2486, 0, 0]], "relaxed_in": "r²SCAN", "starting_structure": "a calculated one from the Alexandria database"}, "ground_state": {"method": "r²SCAN", "program": "dft", "energy_above_hull_meV_per_atom": 0, "magnetic_order": "none"}, "notes_on_the_results": {"notes": ["By Löwdin's projections, Ir's d orbitals hold 8.55 electrons. These counts move charge from anions to cations, so they compare only between sites with like neighbours, and to about 0.03 electron."]}, "run_times": {"this_property": ["r²SCAN single point with electric field gradients (10 atoms, 12×12×12 k-mesh, 800 eV cutoff): 33 s on 16 vCPUs (AMD EPYC).", "r²SCAN single point with electric field gradients (10 atoms, 9×9×9 k-mesh, 800 eV cutoff): 51 s on 4 vCPUs (AMD EPYC).", "r²SCAN single point (10 atoms, 7×7×7 k-mesh): 15 s on 4 vCPUs (AMD EPYC).", "Together these used 13 vCPU-minutes."]}}